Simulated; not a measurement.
{"material": "amorphous Ge₁₄Ga₈Te₇₈", "nominal_atomic_percent": {"Ga": 8.0, "Ge": 14.0, "Te": 78.0}, "how_its_cells_were_made": "A learned potential (a NEP) cooled 6 melts of about 100 atoms (starting temperature 1200 K) at 0.7 K/ps, under 0.3 GPa, and another, PET-MAD, annealed them. VASP, in r²SCAN+rVV10 without spin, then relaxed each glass's atoms and volume at 0 K. The melts were cooled under a load, which was chosen to bring six trial glasses near their measured densities. So fast a quench leaves more disorder than a real glass has, and the composition may really crystallise or unmix.", "cell": "Number 6 of 6. One cell's values scatter about the glass's.", "atoms_in_the_cell": {"Ga": 8, "Ge": 14, "Te": 78}, "structure": {"method": "A learned potential's quench, last relaxed in r²SCAN+rVV10 by our DFT code.", "cubic_cell_side_angstrom": 15.215, "positions_angstrom": {"Ga": [[7.41, 5.77, 8.01], [5.66, 13.48, 1.11], [1.43, 3.54, 1.84], [2.21, 13.07, 5.22], [10.4, 14.29, 13.69], [3.53, 6.62, 2.52], [8.46, 2.43, 6.4], [10.24, 7.04, 1.68]], "Ge": [[12.5, 14.59, 3.58], [13.32, 12.2, 0.11], [5.63, 5.68, 0.15], [14.44, 9.27, 12.89], [10.9, 7.95, 13.34], [0.72, 1.29, 5.22], [14.8, 11.9, 3.75], [9.18, 13.45, 9.74], [1.78, 9.3, 5.58], [5.08, 6.34, 11.36], [12.56, 6.35, 14.27], [6.77, 12.99, 12.78], [8.13, 5.35, 4.03], [7.13, 0.25, 13.1]], "Te": [[6.92, 11.53, 15.11], [9.33, 4.46, 1.62], [12.09, 8.11, 9.5], [2.11, 10.93, 3.51], [14.97, 12.97, 6.11], [6.38, 8.51, 12.0], [3.95, 12.62, 7.09], [14.49, 8.63, 5.78], [10.09, 13.04, 5.57], [2.85, 8.36, 14.26], [5.05, 1.57, 12.26], [5.09, 4.49, 2.4], [9.22, 2.05, 8.85], [12.02, 10.18, 12.68], [9.28, 12.36, 12.19], [4.14, 4.9, 13.37], [10.0, 7.03, 11.03], [11.91, 11.18, 6.5], [11.49, 14.52, 9.14], [5.45, 0.82, 4.23], [14.83, 5.78, 9.11], [0.87, 12.37, 11.61], [0.13, 13.99, 9.48], [7.32, 15.21, 9.36], [3.48, 2.33, 0.68], [9.0, 8.34, 15.02], [2.94, 7.03, 10.05], [4.98, 8.31, 0.93], [7.0, 0.5, 0.57], [6.39, 8.14, 7.95], [2.25, 15.04, 3.49], [5.99, 12.65, 3.56], [10.12, 5.48, 7.64], [8.6, 11.08, 8.87], [14.4, 2.5, 1.03], [4.11, 10.03, 12.42], [4.11, 0.62, 6.73], [12.24, 4.06, 11.27], [8.18, 0.56, 4.66], [10.28, 4.04, 5.25], [12.8, 6.8, 1.56], [11.24, 11.3, 1.4], [2.76, 10.18, 7.82], [7.75, 4.49, 14.54], [9.39, 13.88, 1.0], [0.15, 10.56, 14.98], [1.9, 0.34, 14.6], [7.36, 10.4, 2.65], [0.13, 5.83, 4.75], [6.29, 4.08, 6.26], [5.16, 2.64, 8.48], [12.52, 11.99, 9.24], [13.55, 1.82, 4.15], [1.97, 3.53, 4.44], [7.64, 11.99, 6.48], [3.08, 13.37, 0.88], [14.76, 6.7, 12.92], [0.4, 2.98, 13.59], [13.94, 1.92, 11.65], [12.96, 13.99, 13.47], [10.83, 8.26, 7.0], [1.3, 6.16, 1.37], [0.46, 9.82, 10.64], [11.44, 4.05, 13.91], [5.45, 12.78, 10.49], [3.65, 14.34, 12.19], [14.6, 13.75, 1.88], [13.8, 4.75, 6.81], [2.26, 0.63, 9.51], [6.89, 4.69, 10.38], [0.4, 1.93, 7.86], [9.48, 1.3, 12.73], [11.12, 0.75, 1.75], [13.01, 10.02, 3.41], [3.32, 7.12, 5.17], [5.83, 8.44, 5.28], [2.17, 4.53, 8.96], [9.28, 7.75, 4.01]]}}, "density": {"method": "The volume that VASP's r²SCAN+rVV10 gave after the learned potential's quench.", "known_error": "It was about 4% under the measured density in 32 chalcogenide glasses and films.", "g_per_cm3": 5.43}, "thermal_conductivity": {"method": "Calculated by the harmonic theory of Allen and Feldman, in r²SCAN+rVV10 without spin, by our plane-wave PAW DFT code. That relaxed the cell's atoms again at its volume, to 0.003 eV/Å, and found its force constants by perturbation theory, at 420 eV and Γ. They were interpolated to 4×4×4 wavevectors, with the long-ranged forces of the Born charges. A mode's diffusivity sums its couplings to the others by the heat flux, and we gave that sum's delta function a Gaussian's standard deviation of 0.27 meV, which is four spacings of the lower half of the modes. The modes have Bose–Einstein statistics, and the structure is frozen at every temperature. Anharmonicity, the long free paths of sound waves, any electrons' heat and a film's interfaces are left out.", "known_error": "It usually reads low, and it failed its check on changes. For about 35 chalcogenide glasses and films at room temperature, it gave a median of about 0.75 of the measured value, and 0.6 to 1.15 for eight in ten. Most bulk selenides read about 0.7, as did Ge₂Sb₂Te₅, the best-measured film, while one laboratory's films and two Te-rich glasses mostly read high. It followed the changes among bulk Ge–Ga–Se glasses, but among like tellurides it did worse than assuming none. Other temperatures are unchecked, and many such glasses soften or crystallise below 600 K.", "at_300_k_w_per_m_k": 0.123, "along_x_y_and_z_at_300_k_w_per_m_k": [0.12, 0.124, 0.126], "by_temperature_w_per_m_k": {"100 K": 0.117, "150 K": 0.121, "200 K": 0.122, "250 K": 0.123, "300 K": 0.123, "400 K": 0.124, "500 K": 0.124, "600 K": 0.124}}, "dielectric_response": {"method": "Perturbation theory in r²SCAN+rVV10 by our DFT code, on one shifted k-point, with the ions' part from the harmonic modes at Γ. One soft mode can dominate that part in a cell.", "known_error": "These weren't checked against measurements, and defect levels in a quenched cell's gap can inflate them. In 99 chalcogenide cells the electronic constant was a median 6% above that of a method in VASP, and the static one 9%. In this cell, the program warned that the k-points may be too few for this response.", "electronic_dielectric_constant": 15.7, "static_dielectric_constant": 36.9, "mean_born_charges_e": {"Ga": 2.3, "Ge": 1.94, "Te": -0.58}}, "run_times": ["r²SCAN+rVV10 relaxation, perturbation theory with a field and Allen–Feldman sums in our DFT code (100 atoms): 5,360 s on 16 vCPUs (AMD EPYC)."]}